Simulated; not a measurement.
{"formula": "InS2BrO8", "space_group": "C2/m", "property": "Bader charges", "method": {"name": "r²SCAN, with Bader's analysis of the density", "program": "our DFT code", "known_error": "In our tests on over 100 crystals, our DFT code's and VASP's mean charges of an element differed by 0.01 e in the median, and by about 0.3 e at most, in perchlorates, where our DFT code's match a calculation with all the electrons."}, "notes": ["Sites are numbered by element in the order of the structure's list, and are given only where an element's atoms differ by 0.05 e or more.", "A Bader charge is not an oxidation state: in a salt it's usually smaller, and in an alloy it also counts how the atoms share the space.", "Our own script averages the atoms' charges, and gives any maximum of the density on a bond between two like atoms of a non-metal or metalloid to those atoms.", "The remaining notes are on the crystal's structure and ground state.", "The gap in r²SCAN is typically 20 to 30% too narrow, by our tests."], "structure": {"cell": {"a": 9.148, "b": 5.358, "c": 8.314, "beta": 104.87}, "sites": [["In", "2a", 0, 0, 0], ["S", "4i", 0.2996, 0, 0.7918], ["Br", "2c", 0, 0, 0.5], ["O", "4i", 0.1881, 0, 0.8905], ["O", "4i", 0.2289, 0, 0.6092], ["O", "8j", 0.1042, 0.2761, 0.1727]], "relaxed_in": "r²SCAN", "starting_structure": "a calculated one from the Alexandria database"}, "values": {"mean_charges_e": {"In": 2.24, "S": 4.13, "Br": 0.45, "O": -1.37}, "charges_of_unlike_sites_e": {"O1": -1.43, "O2": -1.23, "O3": -1.4}, "mean_basin_volumes_Å3": {"In": 11.1, "S": 3.5, "Br": 30.8, "O": 16.1}}, "ground_state": {"method": "r²SCAN", "program": "our DFT code", "energy_above_hull_meV_per_atom": 48, "magnetic_order": "none"}, "notes_on_the_results": {"notes": ["The basins leave out 10% of the cell, where the density is under 0.001 electrons per bohr³."]}, "run_times": {"this_property": ["Our DFT code, r²SCAN single point with Bader charges (12 atoms, 196 k-points): 33 s on 4 vCPUs (Intel Xeon)."]}}